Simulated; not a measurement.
{"formula": "Gd2NCl3", "space_group": "Pbcn", "property": "refractive index and optical absorption", "method": {"name": "r²SCAN by independent particles, moved to HSE06's gap, without excitons, local fields, phonons or spin–orbit coupling", "program": "dft", "known_error": "We have no test on magnets, and in our tests on 54 other crystals with direct gaps over 1.2 eV, it missed the refractive index measured below the gap by 3% on average."}, "notes": ["In a magnet one shift for all transitions is crude, and those within an ion's own shell, which colour many such crystals, are missing. r²SCAN misplaces the f levels of Gd, so the transitions from or to them are unreliable.", "The onsets rest on HSE06's gap, which is too narrow in such halides, and leave out excitons, which lower a real edge and so take back part of that error. In our tests on five, that gap lay from 1.5 eV under the measured edge of absorption to 0.3 above it.", "The remaining notes are on the crystal's structure and ground state.", "The gap of a halide in r²SCAN is typically 25 to 35% too narrow, by our tests.", "r²SCAN can choose the wrong magnetic order, or give one to a crystal that really has none."], "values": {"refractive_index_at_long_wavelengths": 2.01, "electronic_permittivity": 4.04, "refractive_index_at_589_nm": 2.06, "refractive_index_at_589_nm_by_polarisation": {"along a": 2.04, "along b": 2.04, "along c": 2.09}, "birefringence_at_long_wavelengths": 0.043, "birefringence_at_589_nm": 0.05, "abbe_number": 30, "onset_of_direct_absorption_at_1_per_μm_eV": 4.78, "onset_above_band_gap_eV": 0.05, "onset_of_direct_absorption_at_10_per_μm_eV": 4.93, "direct_absorption_at_589_nm_per_μm": 0, "efficiency_of_an_ideal_solar_cell_0.5_μm_thick_by_direct_absorption_percent": 0.0}, "structure": {"cell": {"a": 13.065, "b": 6.738, "c": 6.144}, "sites": [["Gd", "8d", 0.0916, 0.1731, 0.0069], ["N", "4c", 0, 0.9905, 0.25], ["Cl", "4c", 0, 0.4992, 0.25], ["Cl", "8d", 0.2198, 0.1382, 0.3928]], "relaxed_in": "r²SCAN", "starting_structure": "a calculated one from the Materials Project"}, "ground_state": {"method": "r²SCAN", "program": "dft", "energy_above_hull_meV_per_atom": 0, "magnetic_order": "antiferromagnetic"}, "notes_on_the_results": {"notes": ["Every transition is moved up by 1.10 eV, which makes the least direct gap 4.77 eV, as in HSE06. The band gap in HSE06 is 4.73 eV, and without phonons nothing is absorbed between the two.", "The transition across r²SCAN's least direct gap, at Γ, is weak: its Kane energy 2|p|²/m is 0.22 eV, as a mean over polarisations (0.28 along a, 0.03 along b and 0.34 along c). That is summed over the 2 transitions within about 0.03 eV of the lowest. The first transition at that point whose mean Kane energy is 1 eV or more lies 1.17 eV higher.", "The polarisations' onsets lie close together: their spread, from where one reaches 1 per μm to where all do, is 0.05 eV.", "Up to 12 eV, the mean ε₂, smoothed, has peaks of 2.4 at 5.2 eV, 4.1 at 6.1 eV and 5.3 at 9.5 eV."]}, "run_times": {"this_property": ["HSE06 single point with band energies (24 atoms, 12 k-points, bands at 9 k-points, spin-polarised): 2.4 min on 16 vCPUs (AMD EPYC).", "r²SCAN single point with independent-particle optics, 2 runs (24 atoms, 72 k-points, spin-polarised): 2.7 min (1 k-point for the optics, 148 empty bands) and 60 min (197 empty bands) on 16 vCPUs (AMD EPYC).", "Together these used 17 vCPU-hours."]}}